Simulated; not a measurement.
{"formula": "PdIn", "space_group": "Pm-3m", "property": "relaxed structure and ground state", "method": {"name": "SCAN", "program": "VASP 6.6.1", "in_general": "The crystal is relaxed with density functional theory in VASP, a plane-wave PAW code, using SCAN, a meta-GGA functional, with spin. DFT starts from a learned potential's guess (PET-MAD or PET-OMat) where that lies near the starting structure, and from the starting structure too where the guess goes far. A few collinear magnetic orders are tried wherever a moment survives, and the relaxation keeps the starting symmetry unless such an order lowers it. All this is at 0 K, for perfectly ordered crystals, without zero-point energy, spin–orbit coupling, a Hubbard U or long-range dispersion forces. VASP gives the energies, forces and stresses, and our own optimiser moves the atoms and the cell, with the stress corrected for the finite cutoff."}, "values": {"volume_Å3_per_atom": 17.24, "density_g_per_cm3": 10.65, "formation_energy_eV_per_atom": -0.543, "band_gap_eV": 0.0, "magnetic_order": "none"}, "structure": {"cell": {"a": 3.255}, "sites": [["Pd", "1a", 0, 0, 0], ["In", "1b", 0.5, 0.5, 0.5]], "relaxed_in": "SCAN", "starting_structure": "a calculated one from the Materials Project", "before_relaxation": {"space_group": "Pm-3m", "cell": {"a": 3.272}, "sites": [["Pd", "1a", 0, 0, 0], ["In", "1b", 0.5, 0.5, 0.5]]}}, "notes_on_the_results": {"notes": ["Relaxed PdIn: space group Pm-3m, 2 atoms in the primitive cell, 17.24 Å³ per atom, 10.65 g/cm³", "Neighbours: Pd has 8 In at 2.82 Å and 6 Pd at 3.25 Å. In has 8 Pd at 2.82 Å and 6 In at 3.25 Å.", "Formation energy: −0.543 eV per atom, from fcc Pd (space group Fm-3m, ferromagnetic in SCAN, unlike the real metal) and tetragonal In (space group I4/mmm).", "Magnetism: no moments. No lower state came from starting with parallel spins.", "Band gap (SCAN): none, so it is a metal. The density of states at the Fermi level, averaged over about 0.1 eV, is 0.30 per eV per atom."]}, "run_times": {"this_calculation": ["VASP, SCAN single point, 3 runs (2 atoms, light settings): from 38 s (128 k-points, spin-polarised) to 76 s (1,024 k-points, spin-polarised) on 4 vCPUs (AMD EPYC), summing to 2.6 min.", "The learned potential PET-OMat, finite-difference Hessian to precondition DFT's relaxation, 2 runs (2 atoms): 6 to 7 s each on 4 vCPUs.", "VASP, SCAN relaxation, 2 runs (2 atoms, 3 steps): 2.1 min (1,372 k-points) and 3.9 min (3,456 k-points) on 4 vCPUs (AMD EPYC).", "VASP, SCAN single point with band energies (2 atoms, 1,372 k-points, bands at 140 k-points): 1.8 min on 4 vCPUs (AMD EPYC).", "Together these used 42 vCPU-minutes."]}}